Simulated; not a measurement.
{"formula": "Bi2WO6", "space_group": "Aea2", "property": "phonon spectrum", "method": {"name": "harmonic phonons by finite displacements in r²SCAN", "program": "Our DFT code for the forces and phonopy 4.13 for the interpolation, with our own scripts for the force constants and sums", "known_error": "In our tests of r²SCAN, 11 of 136 crystals with a measured structure had an imaginary mode, and in 7 crystals whose lowest mode was at 20i to 73i cm⁻¹, VASP's lay within 9 cm⁻¹ of it."}, "notes": ["The force constants are from frozen waves at 6 distinct wavevectors, on a superlattice that is at least 10 Å across.", "The LO–TO splitting is from Born charges and ε∞ found by perturbation theory in our DFT code with r²SCAN.", "The zone's boundary is listed only where a wave doubles the cell.", "The dispersion's lines are in the reciprocal axes of the conventional cell, and run from Γ up to the wave that doubles the primitive cell. A point with * is interpolated, which is least sure for the lowest branches, and can make a real mode imaginary. At ζ = 0 the longitudinal modes have their shift for that direction.", "A negative frequency is an imaginary one.", "Wavevectors q are in the reciprocal axes of the conventional cell. After ≡ comes the shortest equivalent one.", "The vibrations are calculated without spin–orbit coupling, which can shift them with such heavy atoms."], "caution": "Some of these results are doubtful; see the notes after them.", "values": {"has_imaginary_modes": true, "most_imaginary_frequency_cm-1": -36, "most_imaginary_at": "q = (0, 0, 1) ≡ (0, 1, 0)", "highest_frequency_cm-1": 989, "optical_frequencies_at_gamma_cm-1": [-32, 58, 63, 64, 70, 80, 86, 89, 93, 105, 124, 133, 137, 150, 154, 178, 187, 196, 211, 234, 248, 251, 268, 290, 291, 296, 298, 302, 307, 321, 340, 346, 354, 386, 414, 416, 418, 422, 437, 452, 500, 518, 553, 603, 682, 689, 703, 731, 803, 818, 989], "frequencies_at_zone_boundary_cm-1": {"q = (0, 0, 1) ≡ (0, 1, 0)": [-36, 38, 38, 47, 54, 60, 68, 69, 80, 87, 88, 97, 104, 128, 143, 145, 160, 160, 174, 188, 196, 212, 231, 246, 258, 260, 288, 290, 291, 297, 305, 313, 314, 329, 356, 391, 408, 416, 417, 423, 432, 444, 451, 531, 538, 592, 607, 687, 703, 731, 764, 803, 827, 989], "q = (1/2, 0, 1) ≡ (1/2, 1, 0)": [44, 44, 53, 53, 74, 74, 88, 88, 95, 95, 103, 103, 123, 123, 138, 138, 141, 141, 199, 199, 215, 215, 238, 238, 253, 253, 287, 287, 304, 304, 330, 330, 350, 350, 379, 379, 398, 398, 412, 412, 462, 462, 464, 464, 534, 534, 647, 647, 700, 700, 791, 791, 942, 942], "q = (0, 1/2, 1/2)": [50, 50, 58, 58, 73, 73, 90, 90, 93, 93, 110, 110, 126, 126, 140, 140, 149, 149, 197, 197, 200, 200, 214, 214, 244, 244, 280, 280, 314, 314, 353, 353, 372, 372, 381, 381, 400, 400, 420, 420, 439, 439, 473, 473, 530, 530, 641, 641, 709, 709, 770, 770, 943, 943], "q = (1/2, 1/2, 1/2)": [53, 53, 57, 57, 70, 70, 79, 79, 91, 91, 116, 116, 127, 127, 136, 136, 145, 145, 166, 166, 231, 231, 270, 270, 284, 284, 301, 301, 334, 334, 346, 346, 362, 362, 368, 368, 409, 409, 428, 428, 445, 445, 485, 485, 501, 501, 628, 628, 707, 707, 731, 731, 952, 952], "q = (1/2, 0, 0)": [55, 55, 62, 62, 74, 74, 81, 81, 89, 89, 107, 107, 116, 116, 133, 133, 151, 151, 195, 195, 216, 216, 240, 240, 260, 260, 284, 284, 314, 314, 321, 321, 346, 346, 383, 383, 396, 396, 412, 412, 462, 462, 494, 494, 536, 536, 620, 620, 707, 707, 792, 792, 944, 944]}, "dispersion_cm-1": {"(ζ, 0, 0)": {"ζ = 0": [-32, 0, 0, 0, 63, 64, 70, 74, 80, 86, 89, 93, 105, 124, 134, 137, 150, 154, 178, 187, 196, 211, 248, 249, 268, 279, 290, 291, 296, 302, 307, 321, 340, 346, 354, 386, 388, 414, 418, 418, 422, 452, 477, 500, 519, 553, 612, 682, 689, 731, 803, 818, 822, 989], "ζ = 1/4*": [36, 38, 52, 62, 69, 71, 79, 79, 81, 86, 89, 92, 108, 116, 137, 146, 146, 154, 173, 193, 201, 227, 246, 255, 262, 275, 278, 287, 295, 311, 312, 324, 336, 341, 379, 382, 401, 408, 414, 420, 423, 460, 487, 497, 526, 549, 608, 654, 699, 725, 775, 811, 883, 979], "ζ = 1/2": [55, 55, 62, 62, 74, 74, 81, 81, 89, 89, 107, 107, 116, 116, 133, 133, 151, 151, 195, 195, 216, 216, 240, 240, 260, 260, 284, 284, 314, 314, 321, 321, 346, 346, 383, 383, 396, 396, 412, 412, 462, 462, 494, 494, 536, 536, 620, 620, 707, 707, 792, 792, 944, 944]}, "(0, ζ, 0)": {"ζ = 0": [-32, 0, 0, 0, 58, 64, 70, 76, 80, 86, 93, 105, 119, 124, 133, 137, 153, 154, 178, 192, 196, 211, 234, 251, 251, 268, 291, 294, 296, 298, 302, 317, 321, 340, 346, 386, 408, 416, 418, 422, 433, 437, 452, 518, 553, 591, 603, 689, 703, 731, 765, 803, 827, 989], "ζ = 1/2*": [-35, 26, 26, 33, 57, 63, 63, 73, 82, 86, 92, 104, 108, 126, 138, 142, 156, 157, 176, 190, 196, 211, 233, 249, 254, 265, 289, 291, 294, 297, 303, 314, 319, 333, 352, 388, 408, 416, 420, 420, 432, 442, 452, 523, 546, 592, 605, 688, 703, 731, 765, 803, 827, 989], "ζ = 1": [-36, 38, 38, 47, 54, 60, 68, 69, 80, 87, 88, 97, 104, 128, 143, 145, 160, 160, 174, 188, 196, 212, 231, 246, 258, 260, 288, 290, 291, 297, 305, 313, 314, 329, 356, 391, 408, 416, 417, 423, 432, 444, 451, 531, 538, 592, 607, 687, 703, 731, 764, 803, 827, 989]}, "(0, 0, ζ)": {"ζ = 0": [-32, 0, 0, 0, 58, 63, 70, 78, 80, 86, 89, 95, 105, 124, 133, 144, 150, 154, 178, 187, 196, 212, 234, 248, 251, 285, 290, 291, 298, 302, 307, 321, 340, 346, 354, 386, 414, 416, 418, 422, 437, 452, 453, 500, 518, 553, 603, 682, 689, 703, 790, 818, 834, 989], "ζ = 1/2*": [46, 54, 55, 61, 68, 76, 87, 92, 93, 93, 108, 114, 124, 127, 138, 143, 144, 152, 195, 198, 199, 202, 214, 215, 238, 254, 274, 283, 306, 328, 343, 355, 367, 376, 389, 390, 391, 393, 418, 426, 435, 438, 465, 491, 513, 537, 636, 646, 708, 710, 769, 770, 941, 945], "ζ = 1": [-36, 38, 38, 47, 54, 60, 68, 69, 80, 87, 88, 97, 104, 128, 143, 145, 160, 160, 174, 188, 196, 212, 231, 246, 258, 260, 288, 290, 291, 297, 305, 313, 314, 329, 356, 391, 408, 416, 417, 423, 432, 444, 451, 531, 538, 592, 607, 687, 703, 731, 764, 803, 827, 989]}}, "density_of_states": {"bin_width_cm-1": 50, "percent_of_modes": [3, 17, 12, 6, 6, 9, 8, 7, 9, 4, 4, 0, 3, 2, 4, 2, 1, 0, 1, 2], "percent_imaginary": 0.1}, "mean_frequency_cm-1": null, "zero_point_energy_meV_per_atom": null, "vibrational_entropy_J_per_K_mol_atoms": null, "isochoric_heat_capacity_J_per_K_mol_atoms": null}, "measured": ["Measured on Bi2WO6 (orthorhombic Aurivillius, Pca21): highest zone-centre phonon 816 cm⁻¹ (powder, 300 K, Raman)."], "structure": {"cell": {"a": 5.497, "b": 16.555, "c": 5.518}, "sites": [["Bi", "8b", 0.0246, 0.1733, 0], ["W", "4a", 0, 0, 0.4634], ["O", "8b", 0.0776, 0.1071, 0.3889], ["O", "8b", 0.2342, 0.2495, 0.7132], ["O", "8b", 0.2433, 0.4794, 0.1707]], "relaxed_in": "r²SCAN", "starting_structure": "a calculated one from the Materials Project"}, "ground_state": {"method": "r²SCAN", "program": "our DFT code", "energy_above_hull_meV_per_atom": 0, "magnetic_order": "none"}, "notes_on_the_results": {"notes": ["There are imaginary modes at 2 of the 6 wavevectors that were calculated. The lowest calculated mode is 36i cm⁻¹ at the zone-boundary point q = (0, 0, 1) ≡ (0, 1, 0). It has 90% of its kinetic energy on O. O moves furthest. So the crystal would distort at 0 K, unless zero-point motion prevents it. Heat can make such a structure stable, which harmonic phonons can't show.", "The optical frequencies at Γ are without the shift of the longitudinal modes, which takes none above the highest.", "The sums over the modes don't count as values, since they need every mode to be real. With every imaginary mode taken as a real one of the same size, the sums over the zone give a mean frequency of 324 cm⁻¹, a zero-point energy of 60.3 meV per atom, and at 298 K an entropy of 24.4 and a heat capacity of 19.7 J/(K·mol of atoms). The lowest gap in the spectrum runs from 592 to 603 cm⁻¹.", "The remaining notes are on the crystal's structure and ground state.", "Without spin–orbit coupling, a wide gap in r²SCAN of an oxide of Bi is typically within about 10% of the measured edge of absorption."]}, "run_times": {"this_property": ["Our DFT code, r²SCAN single point (18 atoms, 96 k-points): 29 s on 4 vCPUs (AMD EPYC).", "Our DFT code, r²SCAN single point, 124 runs: from 12 s (18 atoms, 96 k-points) to 41 s (36 atoms, 48 k-points) on 16 vCPUs (AMD EPYC), summing to 59 min.", "Our DFT code, r²SCAN DFPT permittivity and Born charges with their ground state (18 atoms, 75 k-points, further k-points of its own for the field's response): 19 s on 16 vCPUs (AMD EPYC).", "phonopy, phonon spectrum and thermal properties from given force constants (18 atoms): 5 s on 4 vCPUs (AMD EPYC).", "phonopy, phonon density of states from given force constants (18 atoms): 3 s on 4 vCPUs (AMD EPYC).", "phonopy, phonon dispersion from given force constants (18 atoms): 2 s on 4 vCPUs (AMD EPYC).", "Together these used 16 vCPU-hours."]}}